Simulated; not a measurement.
{"fragment": "SiH3SiH2", "formula": "Si2H5", "face": "hexagonal MoSi₂(10-11)", "about": "Part of a network of reactions for the thermal atomic layer deposition of MoSi2 on itself. The slab was cut from the crystal at rev-vdW-DF2's lattice (a = 4.612, c = 6.600 Å), and is 6.8 Å thick, with its lowest 45% of atoms held and Si outermost. In rev-vdW-DF2 it had the lowest surface energy, by only 0.7%, of 24 endings of 6 low-index faces that aren't polar, each in its smallest cell, at chemical potentials midway between those of the film's equilibria with its two neighbouring solids. In rev-vdW-DF2's tests of this slab with Cl, CO and an adatom, a finer k-mesh than the energies' moved an energy of adsorption by up to 0.02 eV (1.5%), a wider cell (where the site was the same) by 0.02 eV (1.3%), and more held layers by 0.03 eV (2.0%), where the percentages are of those energies' mean size. The solid MoSi2 of a cycle's reactions is the usual form, against which this one's static energy is +0.028 eV an atom in rev-vdW-DF2. The film is taken to be this form of the crystal, though it may grow in another, or be amorphous.", "method": "Plane-wave PAW DFT. rev-vdW-DF2 made the structures and vibrations, from starts that learned potentials proposed, and r²SCAN+rVV10, optB88-vdW and RPBE are single points on those structures. optB88-vdW is close kin to rev-vdW-DF2, so their agreement shows little, and RPBE has no dispersion, so it binds large fragments too weakly. A star marks what is adsorbed. Each fragment is alone in its cell on a clean face, where a film that grows is crowded and rough. Energies are electronic, with no zero-point energy unless they say so. The slab is Mo18Si42, with its lowest 27 atoms held, in a cell of 1.07 nm² by 25 Å, with a dipole correction. Its k-mesh is 2×2 shifted for structures and 3×3 for energies, which are extrapolated from a Gaussian smearing of 0.2 eV. Each energy had a search for lower electronic states. rev-vdW-DF2's also tested for a magnet, and the other methods have spin only where it found one. Free molecules and solids were relaxed in rev-vdW-DF2 too, in cells and meshes of their own, and each method has one cutoff for them and the slab. Atoms count as bonded within 1.22 times the sum of their covalent radii plus 0.1 Å, and hollows of different stacking aren't told apart. Wavenumbers are with the slab held still, so by the reduced mass the stretch of a bond to one of its atoms is too low, by up to about half where that atom is much the lighter.", "search": "The learned potential PET-MAD relaxed 40 starts, which were made by docking it at random sites. It then tried 16 changes to the lowest. Another learned potential relaxed 96 more starts. DFT relaxed 6 of the proposed structures.", "known_errors": ["Against 9 binding energies of H, O and small molecules on Ru, Rh and Ir, derived from measurements, the mean absolute error was 0.33 eV (29% of the mean size) in rev-vdW-DF2, 0.49 (43%) in r²SCAN+rVV10, 0.33 (29%) in optB88-vdW and 0.29 (25%) in RPBE. In rev-vdW-DF2, all of them were too strong. RPBE's error is mostly that of NH₃ and two alkanes, which it binds too weakly or not at all. In rev-vdW-DF2, 7 differences between them of over 0.2 eV (0.61 on average) were 25% off, and 100% had the right sign. So rev-vdW-DF2 missed our pass mark (0.2 eV and 25%, with differences under 50% off and 85% right in sign). Trends between faces are barely tested. No measured case had a halogen, a precursor or a large ligand, or was on Mo or a compound.", "A random 75 early fragments were searched again, about three times as hard and from another seed. In rev-vdW-DF2 that found a state over 0.1 eV lower (3% of a mean formation energy) in 6 of them, by at most 0.8 eV. The larger ones among them had had about 50 to 65 starts on PET-MAD, where later ones have 112."], "first_starts_that_became_something_else_on_PET-MAD": {"SiH3SiH* + H*": 2, "SiH2SiH2* + H*": 1, "SiH3* + SiH2*": 1}, "formation_energy_eV": {"reaction": "2 SiH4(g) → SiH3SiH2* + 1.5 H2(g)", "rev-vdW-DF2": -0.99, "r²SCAN+rVV10": -1.12, "optB88-vdW": -0.8, "RPBE": -0.03, "range": "1.09 eV, 148% of their mean size (0.32 eV without RPBE)", "signs": "too near zero to tell"}, "in_rev-vdW-DF2": {"bonded": "Si to 1 Si; Si to 1 Mo and 1 Si; H to 1 Mo and 1 Si; H to 1 Si", "bonds_to_the_slab_Å": {"Si1–Si(s)": [2.39], "Si4–Si(s)": [2.51], "Si4–Mo(s)": [2.56], "H5–Si(s)": [1.74], "H5–Mo(s)": [1.94], "H7–Si(s)": [1.79]}, "own_bonds_Å": {"Si1–H2": 1.51, "Si1–H3": 1.5, "Si1–Si4": 2.4, "Si4–H6": 1.51, "Si4–H7": 1.65}, "bader_charge_e": -0.59, "bader_charges_e": {"Si1": 1.36, "H2": -0.63, "H3": -0.64, "Si4": 1.09, "H5": -0.49, "H6": -0.62, "H7": -0.67}, "work_function_eV": {"clean": 5.07, "with_it": 4.83}, "d_band_centre_of_the_bonded_atoms_when_clean_eV": -0.1, "largest_move_of_a_slab_atom_Å": 0.57, "wavenumbers_cm-1": "122 125 208 233 270 375 393 477 560 581 611 630 653 866 964 1017 1051 1453 2054 2062 2118", "poses_and_their_eV_above_it_on_the_structures_mesh": [["Si to 1 Si; Si to 1 Mo and 1 Si; H to 1 Mo and 1 Si; H to 1 Si", 0.0], ["Si to 1 Mo and 1 Si; H to 1 Mo", 0.09], ["Si to 2 Mo and 1 Si; H to 1 Mo", 0.21], ["Si to 1 Si", 0.34]], "structure_Å": "Si1 0.00 0.00 1.57; H2 -1.03 0.00 2.67; H3 1.20 -0.75 2.06; Si4 0.53 2.31 1.18; H5 -1.23 2.42 0.33; H6 0.30 3.20 2.37; H7 2.18 2.37 1.18; Si(s) -0.90 -0.94 -0.43; Mo(s) -0.19 3.12 -1.14; Si(s) 2.30 2.41 -0.60; Si(s) -2.78 1.66 0.08"}, "doubts": ["Some of these results are doubtful; see the notes after them."], "notes_on_the_results": {"doubts": ["In DFT 1 of its 6 starts didn't stay whole, and the lowest of those became SiH3SiH* + H*, so this minimum may be a high and short-lived one, whose energy is no guide to how strongly the face binds it."]}, "run_times": ["a search for a fragment's poses with the learned potential PET-MAD (67 atoms): 142 s on 16 vCPUs (AMD EPYC).", "relaxations with a learned potential, and not DFT (67 atoms): 21 s on one shared H100.", "rev-vdW-DF2 relaxation of a slab, 7 runs (60 to 67 atoms): 35 to 176 s each on 16 vCPUs (AMD EPYC, Intel Xeon).", "rev-vdW-DF2 single point on a slab, with a search for lower electronic states, 4 runs (60 to 67 atoms): 21 to 467 s each on 16 vCPUs (AMD EPYC, Intel Xeon).", "r²SCAN+rVV10 single point on a slab, with a search for lower electronic states, 2 runs (60 to 67 atoms): 94 to 140 s each on 16 vCPUs (Intel Xeon).", "optB88-vdW single point on a slab, with a search for lower electronic states, 2 runs (60 to 67 atoms): 38 to 69 s each on 16 vCPUs (Intel Xeon).", "RPBE single point on a slab, with a search for lower electronic states, 2 runs (60 to 67 atoms): 33 to 49 s each on 16 vCPUs (Intel Xeon).", "rev-vdW-DF2 force constants of an adsorbate by finite differences in the DFT code, 2 runs (67 atoms): 105 to 207 s each on 16 vCPUs (AMD EPYC)."]}